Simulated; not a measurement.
{"formula": "Fr2CrBr4", "space_group": "I4/mmm", "property": "magnetic ground state among collinear orders", "method": {"name": "r²SCAN+U+rVV10 (U = 1 eV on Cr)", "program": "dft", "known_error": "On oxides and halides with a U in our tests, it told rightly whether a magnet has a net moment or is an antiferromagnet in 158 of 184, missed measured ordered moments by 0.3 μB on average, and gave an order to 10 of 11 that really have none."}, "notes": ["The moments are spins alone, and a site's is that within a sphere whose radius is about 0.4 of its atom's shortest bond.", "The values with spin–orbit coupling rest on a further run, with no atom moved and the spins started along c. All the others leave it out.", "The polarisation is averaged over about 0.1 eV.", "Rough estimates, from structures that learned potentials relaxed, put some other structures of this formula higher, and DFT didn't calculate them.", "Nearly all the compounds of Fr from which the hull is built are copies of like elements' compounds, so a missing competing phase is likelier than usual."], "caution": "Some of these results are doubtful; see the notes after them.", "values": {"magnetic_order": "ferromagnetic", "kind_of_order_is_decided_in_this_method": false, "net_moment_μB_per_formula_unit": 4.0, "magnetisation_T": 0.18, "site_moments_μB": {"Cr": 3.65}, "spin_polarisation_at_fermi_level_percent": 100, "whole_band_gap_of_the_insulating_spin_eV": 4.63, "with_spin_orbit": {"sizes_of_spin_moments_μB": {"Cr": 3.66}, "net_spin_moment_μB_per_formula_unit": 4.0}, "without_it_on_the_same_k_points": {"sizes_of_spin_moments_μB": {"Cr": 3.66}, "net_spin_moment_μB_per_formula_unit": 4.0}, "list_of_orders": [{"order": "parallel spins", "energy_meV_per_magnetic_atom": 0}, {"order": "spins opposed in none of the Cr–Cr pairs at 5.41 Å and all at 9.58 Å", "energy_meV_per_magnetic_atom": 0.2}, {"order": "spins opposed in 1/4 of the Cr–Cr pairs at 5.41 Å and 1/4 at 9.58 Å", "energy_meV_per_magnetic_atom": 45}, {"order": "spins opposed in half of the Cr–Cr pairs at 5.41 Å and half at 9.58 Å", "energy_meV_per_magnetic_atom": 68}, {"order": "spins opposed in all of the Cr–Cr pairs at 5.41 Å and half at 9.58 Å", "energy_meV_per_magnetic_atom": 95}]}, "structure": {"cell": {"a": 5.418, "c": 17.544}, "sites": [["Fr", "4e", 0, 0, 0.3573], ["Cr", "2a", 0, 0, 0], ["Br", "4c", 0, 0.5, 0], ["Br", "4e", 0, 0, 0.1475]], "relaxed_in": "r²SCAN+U+rVV10 (U = 1 eV on Cr)", "starting_structure": "a guess, made by putting other elements into another crystal's structure, with its cell estimated from like compounds, by learned potentials and a fit to DFT's volumes"}, "ground_state": {"method": "r²SCAN+U+rVV10", "program": "dft", "energy_above_hull_meV_per_atom": 17}, "notes_on_the_results": {"notes": ["By their coarse meshes of k-points, the list's energies can be several meV off.", "The magnetic order is undecided, since the lowest states are too close to rank with confidence. One of them has opposed spins and no net moment, and the values are for another. The pairs that Br bridges at over 140° are Cr–Br–Cr at 5.42 Å (180°).", "This is the lowest state found from five collinear starts. The list's distances and energies, per Cr, are from rougher runs with fewer k-points, on the structure relaxed from parallel spins. With the two compared states relaxed and with the full k-points, the best other state lies 0.1 meV per Cr higher.", "The Cr ions lie on a symmetry axis and, by a rough count from the net moment, may have their d level partly filled, and no run started from a Jahn–Teller distortion that alternates from ion to ion. So r²SCAN+U+rVV10 could have missed a gap that needs such a distortion, or an order of the orbitals or charges.", "The electrons with a U may settle in several states, and this is the lowest that a search found in this cell.", "It is a half-metal, with its gap in the minority spin.", "The crystal comes out as a metal with its U, which suits insulators: a U favours moments, and an order of charges or orbitals that would open a gap can be missed."]}}